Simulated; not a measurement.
{"step": "Al(CH3)* → Al* + CH3*", "face": "Co(0001)", "about": "Part of a network of reactions for the thermal atomic layer deposition of Co on itself. The slab was cut from the crystal at rev-vdW-DF2's lattice (a = 2.478, c = 4.003 Å), and is 6.0 Å thick, with its lowest 50% of atoms held. It's a magnet in rev-vdW-DF2, with up to 1.7 μB on an atom, and the learned potentials that proposed its structures take no spin. In rev-vdW-DF2's tests of this slab with Cl, CO and an adatom, a finer k-mesh than the energies' moved an energy of adsorption by up to 0.02 eV (1.2%), a wider cell (where the site was the same) by 0.01 eV (0.7%), and more held layers by 0.02 eV (0.9%), where the percentages are of those energies' mean size. r²SCAN+rVV10 makes the clean slab a stronger magnet than rev-vdW-DF2 does (1.80 μB an atom against 1.67), and can stand apart on it: counted from CH₄ and H₂, it puts a C atom 0.67 eV higher, against at most 0.13 on the pure metals without spin.", "method": "Plane-wave PAW DFT in our DFT code. rev-vdW-DF2 made the structures and vibrations, from starts that learned potentials proposed, and r²SCAN+rVV10, optB88-vdW and RPBE are single points on those structures. optB88-vdW is close kin to rev-vdW-DF2, so their agreement shows little, and RPBE has no dispersion, so it binds large fragments too weakly. A star marks what is adsorbed. Each fragment is alone in its cell on a clean face, where a film that grows is crowded and rough. Energies are electronic, with no zero-point energy unless they say so. The slab is Co64, with its lowest 32 atoms held, in a cell of 0.85 nm² by 22.5 Å, with a dipole correction. Its k-mesh is 2×2 shifted for structures and 3×3 shifted for energies, which are extrapolated from a Gaussian smearing of 0.2 eV. Each energy had a search for lower electronic states. rev-vdW-DF2's also tested for a magnet, and the other methods have spin only where it found one. Wavenumbers are with the slab held still, so by the reduced mass the stretch of a bond to one of its atoms is too low, by up to about half where that atom is much the lighter. Reactants and products are each at their lowest found, and apart, from runs that aren't among those timed here. Atoms count as bonded within 1.22 times the sum of their covalent radii plus 0.1 Å, and hollows of different stacking aren't told apart.", "search": "The learned potential PET-MAD began 18 scans and 40 guesses with the bonds half made, and refined the lowest, which it also tried at 24 other places. Another learned potential climbed from 32 copies of the lowest tops. DFT tried 4 of the lowest paths, and a lower one may exist. Moves between sites and conformers are taken to be faster than the step. One calculator jumped between all these structures, which is the likely cause of any warning on its trajectory's energy.", "known_errors": ["Against 15 barriers of small molecules on Ru, Rh, Ir and NiAl, derived from measurements (three are those of functionals that match molecular beams, one of them RPBE), the mean absolute error was 0.41 eV (46% of the mean size) in rev-vdW-DF2, 0.50 (55%) in r²SCAN+rVV10, 0.35 (39%) in optB88-vdW and 0.16 (18%) in RPBE. On average rev-vdW-DF2 put the 7 from the gas 0.56 eV (77%) too low, the 5 splittings on the surface 0.29 eV (31%) too low and the 3 recombinations 0.28 eV (22%) too high. In rev-vdW-DF2, 29 differences between them of over 0.2 eV (0.87 on average) were 58% off, and 86% had the right sign. So rev-vdW-DF2 missed our pass mark (0.2 eV and 25%, with differences under 50% off and 85% right in sign). RPBE met it. Trends between faces are barely tested. No measured case had a halogen, a precursor or a large ligand, or was on Mo or a silicide.", "In all 26 whole reactions that were checked against tabulated enthalpies (of metal halides, carbonyls and RuO₄), all four methods put the way from the gaseous precursor to the film too far uphill, by a mean 1.6 to 1.9 eV a molecule (47% to 57% of the mean size). Their spread doesn't show this error, and how it's shared among the steps is unknown.", "A random 162 steps were searched again on PET-MAD alone, about three times as hard and from another seed. In rev-vdW-DF2 its top was over 0.1 eV lower (about 14% of a typical barrier) in 24, and that much higher in 11. Only 10 of the lower ones were converged saddles that lead to the products, and those were at most 0.5 eV lower.", "As a test of the program alone, VASP made r²SCAN+rVV10 single points on the same structures for 1099 steps of smaller fragments without spin. Its barriers differed from our DFT code's by a mean 0.004 eV (0.6% of their mean size), and by at most 0.03."], "outcome": "The top is a saddle that was converged on DFT's forces, with a negative curvature along its mode. DFT relaxations from its two sides gave the structures before and after it. Those could stop at 0.05 eV/Å, so either may be a shelf and no true minimum.", "top_above_the_reactants_eV": {"rev-vdW-DF2": 1.19, "r²SCAN+rVV10": 1.24, "optB88-vdW": 1.25, "RPBE": 1.63, "range": "0.44 eV, 33% of their mean size (0.06 eV without RPBE)"}, "reaction_energy_eV": {"rev-vdW-DF2": 0.52, "r²SCAN+rVV10": 0.73, "optB88-vdW": 0.62, "RPBE": 1.08, "range": "0.56 eV, 76% of their mean size (0.21 eV without RPBE)", "signs": "agree"}, "rates": {"about": "By transition-state theory, at kT/h over the highest in free energy of the top and the two sides, with no tunnelling, diffusion or count of equivalent paths. Where two fragments meet, a constant is per site, and is to be multiplied by both coverages. The adsorbate's atoms vibrate harmonically on a rigid slab, with imaginary modes and those under 50 cm⁻¹ raised to that, which understates the entropy of what is loosely bound.", "°C": [200, 300, 400], "forward": {"rev-vdW-DF2_zero_point_change_to_the_top_eV": -0.05, "rev-vdW-DF2_prefactor_over_the_top_at_300_°C_per_s": "2.9e+11", "log10_rate_constant_per_s": {"rev-vdW-DF2": [-0.6, 1.5, 3.0], "r²SCAN+rVV10": [-1.2, 1.0, 2.5], "optB88-vdW": [-1.3, 0.9, 2.5], "RPBE": [-5.3, -2.4, -0.3], "range": [4.7, 3.9, 3.3], "range_without_RPBE": [0.7, 0.6, 0.5]}}, "backward": {"rev-vdW-DF2_zero_point_change_to_the_top_eV": -0.01, "rev-vdW-DF2_prefactor_over_the_top_at_300_°C_per_s": "8.1e+12", "log10_rate_constant_per_s": {"rev-vdW-DF2": [5.8, 7.1, 8.0], "r²SCAN+rVV10": [7.6, 8.5, 9.2], "optB88-vdW": [6.2, 7.4, 8.2], "RPBE": [7.1, 8.2, 8.9], "range": [1.8, 1.4, 1.2], "range_without_RPBE": [1.8, 1.4, 1.2]}}}, "in_rev-vdW-DF2": {"apart": {"Al(CH3)*": "Al to 3 Co", "Al*": "Al to 3 Co", "CH3*": "C to 3 Co"}, "along_the_path": {"before": {"eV_against_the_top_on_the_structures_mesh": -1.16, "parting_Al1–C2_Å": 1.95, "bonded": "Al to 3 Co"}, "top": {"eV_against_the_top_on_the_structures_mesh": 0.0, "parting_Al1–C2_Å": 2.34, "bonded": "Al to 3 Co; C to 1 Co"}, "after": {"eV_against_the_top_on_the_structures_mesh": -0.58, "parting_Al1–C2_Å": 4.43, "bonded": "Al to 3 Co; C to 3 Co"}}, "at_the_top": {"bonds_to_the_slab_Å": {"Al1–Co(s)": [2.36, 2.37, 2.39], "C2–Co(s)": [2.1]}, "own_bonds_Å": {"Al1–C2": 2.34, "C2–H3": 1.1, "C2–H4": 1.12, "C2–H5": 1.14}, "bader_charge_e": 0.59, "bader_charges_e": {"Al1": 1.1, "C2": -0.46, "H3": 0.02, "H4": 0.01, "H5": -0.08}, "work_function_eV": {"clean": 5.21, "with_it": 4.49}, "d_band_centre_of_the_bonded_atoms_when_clean_eV": -1.39, "moment_of_the_cell_μB": {"clean": 106.89, "with_it": 105.75}, "largest_move_of_a_slab_atom_Å": 0.11, "wavenumbers_cm-1": "108i 99 128 145 230 280 357 601 632 1231 1345 1349 2584 2710 2932", "structure_Å": "Al1 0.00 0.00 1.87; C2 -2.09 1.04 2.02; H3 -2.07 2.09 2.35; H4 -3.16 0.69 2.06; H5 -1.72 0.47 2.93; Co(s) -0.01 -1.41 -0.02; Co(s) -1.32 0.82 0.08; Co(s) 1.25 0.81 0.00"}}, "run_times": ["a search for a fragment's poses with the learned potential PET-MAD (69 atoms): 172 s on 16 vCPUs (AMD EPYC).", "a search for a step's saddles with the learned potential PET-MAD (69 atoms): 1,169 s on 16 vCPUs (AMD EPYC).", "rev-vdW-DF2 search for a saddle and its ends in our DFT code, with the learned potential PET-MAD choosing the steps, 2 runs (69 atoms): 1,218 to 2,392 s each on 16 vCPUs (Intel Xeon).", "rev-vdW-DF2 relaxation of a slab in our DFT code (64 atoms): 82 s on 16 vCPUs (Intel Xeon).", "rev-vdW-DF2 single point on a slab in our DFT code, with a search for lower electronic states, 3 runs (64 to 69 atoms): 119 to 294 s each on 16 vCPUs (AMD EPYC, Intel Xeon).", "r²SCAN+rVV10 single point on a slab in our DFT code, with a search for lower electronic states, 2 runs (64 to 69 atoms): 241 to 517 s each on 16 vCPUs (AMD EPYC, Intel Xeon).", "optB88-vdW single point on a slab in our DFT code, with a search for lower electronic states, 2 runs (64 to 69 atoms): 270 to 277 s each on 16 vCPUs (Intel Xeon).", "RPBE single point on a slab in our DFT code, with a search for lower electronic states, 2 runs (64 to 69 atoms): 124 to 400 s each on 16 vCPUs (AMD EPYC, Intel Xeon).", "searches for saddles and their ends with a learned potential, and not DFT (69 atoms): 21 s on one shared H100.", "rev-vdW-DF2 force constants of an adsorbate by finite differences in our DFT code (69 atoms): 707 s on 16 vCPUs (AMD EPYC)."]}